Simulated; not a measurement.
{"formula": "BaMnFeF7", "space_group": "C2/c", "property": "electric field gradients and quadrupole couplings", "method": {"name": "r²SCAN+U (U = 1.7 eV on Mn and 2.5 eV on Fe)", "program": "dft", "known_error": "In our tests on 74 crystals, none a known magnet or with a U, 83 quadrupole couplings lay typically 10% from the measured ones, but small ones can be far off, and in four salts with nearly degenerate d orbitals Fe's Mössbauer splittings were mostly 1.6 to 3 times too large."}, "notes": ["The gradients are for atoms at rest. Vzz is the tensor's principal value of largest size. A coupling is the size of eQVzz/h, for the isotope's tabulated quadrupole moment Q (Stone, IAEA, INDC(NDS)-0833, 2021). A site's number counts its element's sites in the structure's order.", "The gradients are those of the magnetic state, whose order, uneven filling of the orbitals or slight distortion can give a site a gradient or an asymmetry that the structure's symmetry forbids. Where it makes a site's atoms differ, the largest is given. An NQR line leaves out the hyperfine field of that order, which would split it.", "The remaining notes are on the crystal's structure and ground state.", "In our tests on five chlorides and bromides, the gap in r²SCAN with a U was up to 1.5 eV too narrow. We have tested no fluoride, whose gap may be several eV too narrow.", "r²SCAN+U can choose the wrong magnetic order, or give one to a crystal that really has none."], "caution": "Some of these results are doubtful; see the notes after them.", "values": {"sites": {"Ba": {"Vzz_1e21_V_per_m2": 4.0, "asymmetry": 0.35, "isotope": "137Ba", "quadrupole_coupling_size_MHz": 22.8, "highest_NQR_line_MHz": 11.6}, "Mn1": {"Vzz_1e21_V_per_m2": 3.65, "asymmetry": 0.97, "Vzz_axis": "at 79° to its shortest bond (to F)", "isotope": "55Mn", "quadrupole_coupling_size_MHz": 29.1, "highest_NQR_line_MHz": 7.74}, "Mn2": {"Vzz_1e21_V_per_m2": -5.27, "asymmetry": 0.97, "Vzz_axis": "at 21° to its shortest bond (to F)", "isotope": "55Mn", "quadrupole_coupling_size_MHz": 42.1, "highest_NQR_line_MHz": 11.2}, "Fe": {"Vzz_1e21_V_per_m2": -2.1, "asymmetry": 0.87}, "F1": {"Vzz_1e21_V_per_m2": 5.9, "asymmetry": 0.97}, "F2": {"Vzz_1e21_V_per_m2": 5.03, "asymmetry": 0.93}, "F3": {"Vzz_1e21_V_per_m2": 7.1, "asymmetry": 0.61}, "F4": {"Vzz_1e21_V_per_m2": 6.4, "asymmetry": 0.24}, "F5": {"Vzz_1e21_V_per_m2": 5.09, "asymmetry": 0.56}, "F6": {"Vzz_1e21_V_per_m2": 5.09, "asymmetry": 0.08}, "F7": {"Vzz_1e21_V_per_m2": 5.27, "asymmetry": 0.37}}}, "structure": {"cell": {"a": 13.796, "b": 5.317, "c": 14.74, "beta": 90.86}, "sites": [["Ba", "8f", 0.1905, 0.4537, 0.121], ["Mn", "4a", 0, 0, 0], ["Mn", "4e", 0, 0.9577, 0.25], ["Fe", "8f", 0.1184, 0.5001, 0.3742], ["F", "8f", 0.008, 0.3785, 0.6607], ["F", "8f", 0.0539, 0.0952, 0.1279], ["F", "8f", 0.0803, 0.3288, 0.4837], ["F", "8f", 0.1201, 0.2123, 0.2957], ["F", "8f", 0.1286, 0.1956, 0.9533], ["F", "8f", 0.1682, 0.2887, 0.7767], ["F", "8f", 0.25, 0.0612, 0.5869]], "relaxed_in": "r²SCAN+U (U = 1.7 eV on Mn and 2.5 eV on Fe)", "starting_structure": "a measured one from the Crystallography Open Database"}, "ground_state": {"method": "r²SCAN+U", "program": "dft", "energy_above_hull_meV_per_atom": 0, "magnetic_order": "ferrimagnetic"}, "notes_on_the_results": {"notes": ["By Löwdin's projections, Mn1's d orbitals hold 5.17 electrons, and dxy + dx²−y² − (dxz + dyz)/2 − dz² is +0.01, with z along the axis of Vzz; Mn2's d orbitals hold 5.16 electrons, and dxy + dx²−y² − (dxz + dyz)/2 − dz² is −0.03, with z along the axis of Vzz. These counts move charge from anions to cations, so they compare only between sites with like neighbours, and to about 0.03 electron. A positive imbalance makes Vzz more positive, but uneven p orbitals, which aren't counted, often outweigh it.", "Where the asymmetry is near 1, Vzz's sign and axis say little."]}, "run_times": {"this_property": ["r²SCAN+U single point with electric field gradients (40 atoms, 80 k-points, spin-polarised): 78 s on 16 vCPUs (AMD EPYC).", "r²SCAN+U single point (40 atoms, 80 k-points, spin-polarised): 1.9 min on 16 vCPUs (AMD EPYC).", "Together these used 51 vCPU-minutes."]}}